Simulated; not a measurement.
{"formula": "Ti3GeC2", "space_group": "P6_3/mmc", "property": "the elastic constants, and the bulk, shear and Young's moduli", "method": {"name": "small strains, starting from the crystal as relaxed in optB88-vdW", "program": "VASP 6.6.1", "run_in": "optB88-vdW", "as_run": ["VASP strained the relaxed crystal, in optB88-vdW."], "in_general": "The cell is strained slightly along each independent direction, its atoms are relaxed, and the elastic constants are read from the stresses, in the ground state's own method and magnetic order. The moduli are Hill's means for a dense polycrystal at 0 K. They say how a perfect crystal gives at first, and nothing of when it yields or breaks. Our DFT code, VASP or ABINIT gives the forces and stresses, and our own scripts fit the constants to them. Outside our DFT code they also relax the atoms, and they correct VASP's stress for its cutoff."}, "notes": ["VASP strained the relaxed crystal, in optB88-vdW."], "structure": {"cell": {"a": 3.099, "c": 17.817}, "sites": [["Ti", "2a", 0, 0, 0], ["Ti", "4f", "1/3", "2/3", 0.1327], ["Ge", "2b", 0, 0, 0.25], ["C", "4f", "1/3", "2/3", 0.5719]], "relaxed_in": "optB88-vdW", "starting_structure": "a calculated one from the Materials Project"}, "values": {"bulk_modulus_in_GPa": 178, "shear_modulus_in_GPa": 128, "Young's_modulus_in_GPa": 310}, "notes_on_the_results": {"notes": ["Elastic constants in GPa (atoms relaxed under strains of about 2%, x along a and y in the plane of a and b): C₁₁ = 355, C₁₂ = 93.9, C₁₃ = 94.8, C₃₃ = 327, C₄₄ = 130.", "A polycrystal, by Hill's mean: bulk modulus 178 GPa, shear modulus 128 GPa, Young's modulus 310 GPa, Poisson's ratio 0.21."]}, "run_times": {"this_calculation": ["The learned potential PET-OMat, finite-difference Hessian to precondition DFT's relaxation, 4 runs (12 atoms): 7 to 8 s each on 4 vCPUs (Intel Xeon), summing to 29 s.", "VASP, optB88-vdW relaxation in a fixed cell for the elastic constants, 4 runs (12 atoms, 1,444 k-points, 3 steps): 7.7 to 50 min each on 16 vCPUs, summing to 1.8 h.", "Together these used 29 vCPU-hours."]}}